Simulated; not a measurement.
{"formula": "BiSbS3", "space_group": "Pnma", "property": "one free layer's structure and bands, and the energy to peel it off the crystal", "method": {"name": "r²SCAN+rVV10, with HSE06 for the gap that is marked so", "program": "dft", "known_error": "In our tests its exfoliation energies lay within the wide scatter of measurements for three crystals and 35% under the one measurement for a fourth, the gaps of 11 monolayers were on average a fifth narrower than tunnelling spectra give on a substrate (which itself narrows them), and the ionisation energies of three dichalcogenides were within 0.15 eV of the usual values on a substrate, so that with the narrow gaps their affinities came out 0.4 to 0.6 eV too large, while wide-gap BN's ionisation energy was 1.5 eV too small. Those tests were all without HSE06."}, "notes": ["Energies are for each Å² that the layer has in the crystal.", "X lies along the layer's a, and Y along its b.", "Here k is in the reciprocal vectors of the layer's cell.", "The layer's other figures leave out spin–orbit coupling.", "The shortest contact between the crystal's layers is S–S.", "The layer was relaxed with about 14 Å of vacuum between its images, keeping its symmetry, and wasn't tested for distortions or unstable vibrations.", "The space group and the ground state are the bulk crystal's, as are the sizes of the errors in the later notes, though their warnings about the method hold for the layer too.", "The remaining notes are on the crystal's structure and ground state.", "Without spin–orbit coupling, the gap in r²SCAN+rVV10 of a compound of Pb, Bi or Po can be far wider than the real one, as it is in PbTe and Bi₂Te₃.", "With spin–orbit coupling a gap in r²SCAN+rVV10 is usually too narrow, so it needn't be nearer the real one than the gap without."], "caution": "Some of these results are doubtful; see the notes after them.", "values": {"exfoliation_energy_meV_per_Å2": null, "exfoliation_energy_without_relaxing_the_layer_meV_per_Å2": 33.6, "layer_band_gap_eV": null, "layer_spacing_in_the_crystal_Å": 5.66, "shortest_contact_between_layers_Å": 3.39}, "structure": {"free_layer": {"layer_group_in_its_standard_setting": "p2_1/m11", "cell": {"a": 3.896, "b": 10.418, "gamma": 90.0}, "columns": ["element", "x", "y", "height_Å"], "atoms": [["Bi", 0.75, 0.3463, -0.579], ["Bi", 0.25, 0.6537, 0.579], ["Sb", 0.25, 0.0336, -1.805], ["Sb", 0.75, 0.9664, 1.805], ["S", 0.75, 0.1751, -2.717], ["S", 0.25, 0.4815, -1.701], ["S", 0.75, 0.8605, -0.369], ["S", 0.25, 0.1395, 0.369], ["S", 0.75, 0.5185, 1.701], ["S", 0.25, 0.8249, 2.717]], "relaxed_in": "r²SCAN+rVV10"}, "bulk_crystal": {"cell": {"a": 11.317, "b": 3.932, "c": 11.14}, "sites": [["Bi", "4c", 0.0083, 0.25, 0.1695], ["Sb", "4c", 0.3481, 0.25, 0.9595], ["S", "4c", 0.0501, 0.25, 0.624], ["S", "4c", 0.2069, 0.25, 0.3097], ["S", "4c", 0.3775, 0.25, 0.56]], "relaxed_in": "r²SCAN+rVV10", "starting_structure": "a calculated one from the Materials Project"}}, "ground_state": {"method": "r²SCAN+rVV10", "program": "dft", "energy_above_hull_meV_per_atom": 2, "magnetic_order": "none"}, "notes_on_the_results": {"notes": ["The state of the free layer is in doubt, since its cell was still changing at our limit on its steps. So the relaxed layer's figures are unreliable, and none is given as a value. Its structure is given as its runs left it.", "The layer changes its shape when it's freed, with atoms moving by up to 0.5 Å.", "The layer's gap comes out indirect, with its valence top at a point near k = (0.09, 0.03) and its conduction bottom at Y, but by under 0.1 eV, too little for the method to settle.", "In HSE06, by the DFT code, at the same positions and without spin–orbit coupling, the layer's gap is 2.06 eV, indirect by 0.10 eV. The crystal's gap in HSE06 is 1.71 eV.", "In the DFT code's r²SCAN+rVV10, the layer's gap is 1.28 eV with spin–orbit coupling and 1.71 eV without."]}, "run_times": {"this_property": ["r²SCAN+rVV10 single point, 4 runs: from 11 s (10 atoms, 18 k-points, cell with vacuum) to 17 s (20 atoms, 36 k-points) on 4 vCPUs (AMD EPYC), summing to 54 s.", "r²SCAN+rVV10 single point, 2 runs (20 atoms, 36 k-points): 9 to 10 s each on 16 vCPUs (AMD EPYC).", "r²SCAN+rVV10 relaxation in a fixed cell, 11 runs (10 atoms, 12 k-points, cell with vacuum): from 9 s (6 steps) to 14 s (8 steps) on 16 vCPUs, summing to 2.1 min.", "r²SCAN+rVV10 single point with band energies, 6 runs (10 atoms, cell with vacuum): from 9 s (12 k-points, bands at 30 k-points) to 15 s (18 k-points, bands at 53 k-points) on 16 vCPUs (AMD EPYC), summing to 69 s.", "HSE06 single point with band energies, 2 runs: 25 s (10 atoms, 18 k-points, bands at 2 k-points) and 53 s (20 atoms, 32 k-points, bands at 3 k-points) on 32 vCPUs.", "r²SCAN+rVV10+SOC single point with band energies, 2 runs (10 atoms, 10 k-points, cell with vacuum): 23 s (with a search for the band edges over many further k-points) and 27 s (bands at 13 k-points) on 16 vCPUs (AMD EPYC).", "Together these used 1.9 vCPU-hours."]}}